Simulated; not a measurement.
{"formula": "CoTcO4Br", "space_group": "P-1", "property": "relaxed structure and formation energy", "method": {"name": "r²SCAN+U+rVV10 (U = 2.3 eV on Co)", "program": "dft", "known_error": "On oxides and halides with a U in our tests, it missed measured formation enthalpies by 0.03 eV per atom and volumes by 2% on average. Its competing phases and elements may have used any of our builds. Put on one zero, their energies agreed within 0.13 meV per atom in nine of ten, but about one magnetic run in fifty ended in another state."}, "notes": ["The hull is built from a list of measured and predicted phases of these elements, in the same method. Most of those were relaxed by a learned potential and then loosely by DFT, which in a few left the potential's cell as it was.", "The energies of the metals with a U, and of O₂, F₂ and Cl₂, each have a shift that is fitted to measured formation enthalpies.", "The density takes Tc's mass number as 98.", "A label such as O1 counts that element's sites, in the structure's order.", "Our list of phases has no other structure of this formula, so none was compared.", "Technetium has no stable isotope, so this crystal is radioactive.", "Its gap is called direct or indirect in the zone of the magnetic cell, which is twice as large as the crystal's primitive cell and folds its bands.", "In our tests on oxides, the gap in r²SCAN with a U missed measured ones by 0.5 eV on average, and was about as often too wide as too narrow.", "r²SCAN+U+rVV10 can choose the wrong magnetic order, or give one to a crystal that really has none.", "With a U, an order of the d orbitals can distort a crystal far more than it really does."], "caution": "Some of these results are doubtful; see the notes after them.", "structure": {"cell": {"a": 6.015, "b": 6.23, "c": 6.847, "alpha": 103.81, "beta": 109.15, "gamma": 98.05}, "sites": [["Co", "2i", 0.1766, 0.3883, 0.3859], ["Tc", "2i", 0.1783, 0.2369, 0.8405], ["O", "2i", 0.0296, 0.9566, 0.7116], ["O", "2i", 0.0984, 0.4048, 0.6646], ["O", "2i", 0.1048, 0.3329, 0.063], ["O", "2i", 0.4774, 0.2551, 0.9212], ["Br", "2i", 0.4586, 0.7697, 0.5733]], "relaxed_in": "r²SCAN+U+rVV10 (U = 2.3 eV on Co)", "before_relaxation": {"source": "a calculated one from the Alexandria database", "space_group": "C2/m", "cell": {"a": 12.885, "b": 6.727, "c": 7.497, "beta": 111.67}, "sites": [["Co", "4i", 0.1317, 0, 0.1586], ["Tc", "4i", 0.3267, 0, 0.6917], ["O", "4i", 0.2204, 0, 0.4647], ["O", "4i", 0.4526, 0, 0.6656], ["O", "8j", 0.182, 0.285, 0.1794], ["Br", "4i", 0.0509, 0, 0.8011]]}}, "values": {"formation_energy_eV_per_atom": -1.294, "energy_above_hull_meV_per_atom": 30, "band_gap_eV": 1.53, "gap_is_direct": false, "least_direct_gap_eV": 1.56, "density_g_per_cm3": 4.37, "volume_Å3_per_atom": 16.33, "magnetic_order": "antiferromagnetic", "kind_of_order_is_decided_in_this_method": false, "net_moment_μB_per_formula_unit": 0.0, "dimensions_of_bonding": 3, "is_polar": false, "nearest_neighbours_Å": {"Tc–O": 1.68, "Co–O": 2.04, "Co–Br": 2.48}, "neighbours": {"Co": "4 O at 2.04 to 2.23 Å and 2 Br at 2.48 and 2.49 Å [CoO₄Br₂ octahedron, angles 81 to 108°]", "Tc": "4 O at 1.68 to 1.77 Å [TcO₄ tetrahedron]", "O1 and O3": "1 Tc at 1.71 to 1.72 Å and 1 Co at 2.04 to 2.15 Å (Tc–O–Co 150 to 167°)", "O2": "1 Tc at 1.77 Å and 2 Co at 2.09 and 2.23 Å", "O4": "1 Tc at 1.68 Å", "Br": "2 Co at 2.48 and 2.49 Å (93° apart)"}, "shortest_distances_of_other_pairs_Å": {"Co–Co": 3.29, "Co–Tc": 3.46}, "lowest_mixture_of_other_formulas": [{"formula": "CoTc2O8", "space_group": "P-3m1", "share_of_atoms": 0.786, "formation_energy_eV_per_atom": -1.501, "structure_is_by_analogy": true}, {"formula": "CoBr2", "space_group": "P-3m1", "share_of_atoms": 0.214, "formation_energy_eV_per_atom": -0.679, "structure_is_from": "the Materials Project"}], "energy_above_that_mixture_meV_per_atom": 30}, "notes_on_the_results": {"notes": ["DFT reaches this structure both by itself and after a learned potential has taken the relaxation's first steps. No distortion of lower symmetry was looked for, except any that an order of spins or orbitals brings, so the crystal may be unstable against one.", "The crystal's relaxation began in space group C2/m with 14 atoms in the primitive cell, and didn't keep that symmetry.", "Through its 4 O and 2 Br, Co shares edges with 2 Co, and corners with 4 Tc. Through its 4 O, Tc shares corners with 4 Co.", "The formation energy is relative to Co's fitted energy, hcp Tc, O₂'s fitted energy and solid Br₂.", "The magnetic order is undecided, since the lowest states are too close to rank with confidence.", "The gap depends on the order: in r²SCAN+U+rVV10 and on the same k-points, another state, with a net moment of 3.0 μB per formula unit, has a gap that is 0.22 eV narrower.", "Occupations of the d shells' natural orbitals, out of 1 for each spin, with U = 2.3 eV on Co: Co, majority 1.00 × 2, 0.99 × 2, 0.98 and minority 0.99, 0.98, 0.15, 0.11, 0.05.", "The electrons with a U may settle in several states, and this is the lowest that a search found in this cell. The orbitals with a U have less symmetry than the starting structure, and the atoms were free to follow."]}, "run_times": {"relaxation_and_ground_state": ["The learned potential PET-OMat, first guess at the structure, which DFT may not use (14 atoms): 10 s on 4 vCPUs (AMD EPYC).", "r²SCAN+U+rVV10 single point, 13 runs (14 atoms): from 7 s (24 k-points, light settings) to 32 s (36 k-points, spin-polarised) on 4 vCPUs (Intel Xeon), summing to 3.9 min.", "r²SCAN+U+rVV10 single point, 64 runs (spin-polarised): from 4 s (14 atoms, 36 k-points, light settings) to 79 s (28 atoms, 90 k-points) on 16 vCPUs, summing to 19 min.", "r²SCAN+U+rVV10 search for the lowest filling of the orbitals, 3 runs (14 atoms, 12 k-points, spin-polarised, light settings): 2.6 to 8.3 min each on 4 vCPUs (Intel Xeon), summing to 18 min.", "r²SCAN+U+rVV10 search for the lowest filling of the orbitals (28 atoms, 8 k-points, spin-polarised, light settings): 39 s on 16 vCPUs (AMD EPYC).", "r²SCAN+U+rVV10 relaxation, 13 runs (spin-polarised): from 8 s (14 atoms, 24 k-points, 2 steps) to 5.0 min (28 atoms, 48 k-points, 20 steps) on 16 vCPUs, summing to 13 min.", "r²SCAN+U+rVV10 single point with band energies, 3 runs (28 atoms, 90 k-points, spin-polarised): from 34 s (bands at 30 k-points) to 85 s (bands at 88 k-points) on 16 vCPUs, summing to 2.9 min.", "Together these used 11 vCPU-hours."]}}